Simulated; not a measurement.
{"formula": "Ba3CoTa2O9", "space_group": "P-3m1", "property": "phonon spectrum", "method": {"name": "harmonic phonons by finite displacements in r²SCAN+U", "program": "The DFT code for the forces and phonopy 4.13 for the interpolation, with our own scripts for the force constants and sums", "known_error": "In our tests of r²SCAN on magnetic insulators, mostly with a U, the highest optical frequency at Γ, without any longitudinal shift, was typically 1% from the measured one and at worst 35% (17 crystals), and the entropy, which lacks the spins' part, up to 22% too low (4)."}, "notes": ["The force constants are from frozen waves at 6 distinct wavevectors, on a superlattice that is at least 11 Å across.", "Its magnetic state has less symmetry than its space group, as has any distortion that comes with it, which can split modes, and where it makes two kinds of one named point, the softer is listed.", "The LO–TO splitting is from Born charges and ε∞ found by perturbation theory with PBEsol+U, on the crystal as relaxed in PBEsol+U, with a U of 3.32 eV on Co, so the longitudinal modes and the highest frequency are less sure than the rest.", "The sums over the modes are given whether or not the crystal survives to each temperature, and leave out anharmonicity, thermal expansion and the spins' part.", "An instability between the calculated wavevectors could be missed, as could a weak one to a uniform strain.", "The Debye temperature is that of a Debye spectrum with the same mean frequency, and can lie far from the usual one, which rests on the sound waves.", "The dispersion's lines are in the reciprocal axes of the conventional cell, and run from Γ up to the wave that doubles the primitive cell. A point with * is interpolated, which is least sure for the lowest branches, and can make a real mode imaginary. At ζ = 0 the longitudinal modes have their shift for that direction. The moments make some equivalent directions unlike. Each line is only one of those, and its indices don't say which.", "The values leave out spin–orbit coupling.", "The remaining notes are on the crystal's structure and ground state.", "In our tests on oxides, the gap in r²SCAN with a U missed measured ones by 0.5 eV on average, and was about as often too wide as too narrow.", "r²SCAN+U can choose the wrong magnetic order, or give one to a crystal that really has none."], "caution": "The crystal's structure or ground state is in some doubt; see the notes after the results.", "values": {"has_imaginary_modes": false, "highest_frequency_cm-1": 823, "optical_frequencies_at_gamma_cm-1": [97, 98, 98, 103, 109, 109, 130, 131, 131, 155, 155, 161, 161, 172, 178, 197, 210, 213, 213, 223, 224, 256, 256, 266, 266, 268, 277, 372, 373, 408, 408, 422, 428, 514, 514, 555, 557, 557, 615, 615, 792, 813], "frequencies_at_zone_boundary_cm-1": {"A": [53, 53, 76, 76, 98, 116, 118, 118, 122, 123, 123, 126, 130, 139, 139, 148, 148, 158, 213, 213, 223, 224, 228, 233, 255, 269, 269, 294, 294, 348, 348, 412, 413, 413, 422, 443, 499, 499, 573, 573, 611, 611, 705, 771, 823], "M": [78, 79, 82, 91, 94, 95, 95, 101, 115, 129, 138, 150, 153, 155, 162, 174, 181, 202, 207, 217, 225, 233, 257, 259, 261, 290, 313, 322, 342, 347, 357, 363, 374, 427, 440, 451, 491, 507, 513, 575, 606, 619, 739, 781, 795], "L": [83, 86, 89, 90, 94, 98, 99, 102, 123, 126, 136, 155, 158, 162, 170, 183, 183, 188, 202, 207, 241, 242, 249, 249, 255, 288, 297, 315, 321, 344, 365, 373, 383, 428, 432, 444, 494, 504, 534, 553, 615, 623, 728, 779, 798]}, "dispersion_cm-1": {"(ζ, 0, 0)": {"ζ = 0": [0, 0, 0, 97, 98, 98, 103, 109, 109, 130, 131, 138, 155, 155, 161, 162, 172, 178, 197, 210, 213, 223, 224, 256, 256, 258, 266, 268, 277, 372, 373, 407, 408, 414, 422, 428, 514, 555, 557, 557, 557, 615, 698, 792, 813], "ζ = 1/4*": [49, 50, 89, 91, 96, 99, 100, 106, 107, 130, 131, 140, 154, 158, 161, 179, 186, 188, 195, 199, 221, 239, 242, 250, 252, 276, 280, 298, 299, 363, 368, 387, 398, 422, 432, 439, 502, 519, 536, 565, 598, 612, 717, 790, 804], "ζ = 1/2": [78, 79, 82, 91, 94, 95, 95, 101, 115, 129, 138, 150, 153, 155, 162, 174, 181, 202, 207, 217, 225, 233, 257, 259, 261, 290, 313, 322, 342, 347, 357, 363, 374, 427, 440, 451, 491, 507, 513, 575, 606, 619, 739, 781, 795]}, "(ζ, ζ, 0)": {"ζ = 0": [0, 0, 0, 97, 98, 98, 103, 109, 109, 130, 131, 138, 155, 155, 161, 162, 172, 178, 197, 210, 213, 223, 224, 256, 256, 258, 266, 268, 277, 372, 373, 407, 408, 414, 422, 428, 514, 555, 557, 557, 557, 615, 698, 792, 813], "ζ = 1/3*": [78, 84, 84, 87, 94, 94, 99, 104, 104, 129, 139, 139, 170, 170, 173, 174, 187, 187, 209, 209, 210, 263, 263, 269, 274, 318, 322, 322, 335, 335, 350, 350, 356, 440, 440, 445, 493, 513, 513, 576, 576, 629, 750, 786, 786], "ζ = 1/2": [78, 79, 82, 91, 94, 95, 95, 101, 115, 129, 138, 150, 153, 155, 162, 174, 181, 202, 207, 217, 225, 233, 257, 259, 261, 290, 313, 322, 342, 347, 357, 363, 374, 427, 440, 451, 491, 507, 513, 575, 606, 619, 739, 781, 795]}, "(0, 0, ζ)": {"ζ = 0": [0, 0, 0, 98, 98, 98, 103, 109, 109, 131, 131, 142, 155, 155, 161, 161, 172, 178, 210, 213, 213, 223, 224, 224, 256, 256, 266, 266, 268, 372, 373, 408, 408, 413, 422, 434, 514, 514, 557, 557, 615, 615, 681, 792, 813], "ζ = 1/4*": [33, 33, 69, 88, 88, 98, 112, 114, 114, 134, 134, 138, 140, 140, 141, 155, 155, 188, 209, 212, 212, 223, 223, 230, 263, 263, 263, 278, 278, 362, 362, 411, 411, 416, 417, 440, 506, 506, 565, 565, 613, 613, 692, 782, 819], "ζ = 1/2": [53, 53, 76, 76, 98, 116, 118, 118, 122, 123, 123, 126, 130, 139, 139, 148, 148, 158, 213, 213, 223, 224, 228, 233, 255, 269, 269, 294, 294, 348, 348, 412, 413, 413, 422, 443, 499, 499, 573, 573, 611, 611, 705, 771, 823]}}, "density_of_states": {"bin_width_cm-1": 50, "percent_of_modes": [1, 13, 14, 13, 10, 9, 6, 6, 8, 2, 5, 4, 3, 0, 2, 3, 1]}, "mean_frequency_cm-1": 300, "mean_frequency_by_element_cm-1": {"Ba": 110, "Co": 195, "Ta": 183, "O": 401}, "debye_temperature_of_the_mean_frequency_K": 576, "widest_gap_cm-1": 52, "branch_groups": [{"branches": 36, "range_cm-1": [0, 451], "kinetic_energy_percent": {"O": 51, "Ba": 25, "Ta": 16}}, {"branches": 6, "range_cm-1": [491, 629], "kinetic_energy_percent": {"O": 97}}, {"branches": 1, "range_cm-1": [681, 750], "kinetic_energy_percent": {"O": 95}}, {"branches": 2, "range_cm-1": [771, 823], "kinetic_energy_percent": {"O": 99}}], "zero_point_energy_meV_per_atom": 55.8, "vibrational_free_energy_meV_per_atom": {"50 K": 56, "100 K": 53, "200 K": 41, "298 K": 21, "600 K": -81, "1000 K": -272}, "vibrational_entropy_J_per_K_mol_atoms": {"50 K": 1.9, "100 K": 6.8, "200 K": 16.4, "298 K": 23.9, "600 K": 39.4, "1000 K": 51.7}, "isochoric_heat_capacity_J_per_K_mol_atoms": {"50 K": 4.3, "100 K": 10.3, "200 K": 17.2, "298 K": 20.4, "600 K": 23.5, "1000 K": 24.4}, "isochoric_specific_heat_at_298_K_J_per_g_K": 0.313, "mean_on_site_force_constant_N_per_m": {"Ba": 112, "Co": 144, "Ta": 500, "O": 184}, "rms_displacement_along_one_axis_at_298_K_Å": {"Ba": 0.076, "Co": 0.068, "Ta": 0.054, "O": 0.083}, "rms_displacement_along_one_axis_at_0_K_Å": {"Ba": 0.035, "Co": 0.04, "Ta": 0.026, "O": 0.058}, "rms_displacement_by_axis_at_298_K_Å": {"Ba": {"c": 0.076, "perpendicular to c": 0.077}, "Co": {"c": 0.071, "perpendicular to c": 0.067}, "Ta": {"c": 0.052, "perpendicular to c": 0.055}, "O": {"c": 0.083, "perpendicular to c": 0.083}}}, "structure": {"cell": {"a": 5.781, "c": 7.12}, "sites": [["Ba", "1a", 0, 0, 0], ["Ba", "2d", "1/3", "2/3", 0.3386], ["Co", "1b", 0, 0, 0.5], ["Ta", "2d", "1/3", "2/3", 0.8245], ["O", "3e", 0.5, 0, 0], ["O", "6i", 0.1724, 0.8276, 0.6763]], "relaxed_in": "r²SCAN+U (U = 2.3 eV on Co)", "starting_structure": "a calculated one from the Materials Project"}, "ground_state": {"method": "r²SCAN+U", "program": "dft", "energy_above_hull_meV_per_atom": 0, "magnetic_order": "antiferromagnetic", "kind_of_order_is_decided_in_this_method": false}, "notes_on_the_results": {"notes": ["The optical frequencies at Γ are without the shift of the longitudinal modes, which takes none above the highest.", "The zone's boundary is listed only where a wave doubles the cell. The softest mode there has 47% of its kinetic energy on Ba, 42% on Ta and 11% on O, and moves the atoms mostly perpendicular to c. Ba moves furthest.", "The forces are those of its calculated antiferromagnetic order at 0 K.", "The remaining notes are on the crystal's structure and ground state.", "The magnetic order is undecided, since the lowest states are too close to rank with confidence.", "The gap depends on the order: in r²SCAN+U and on the same k-points, another state, with a net moment of 3.0 μB per formula unit, has a gap that is 0.31 eV narrower."]}, "run_times": {"this_property": ["r²SCAN+U single point, 132 runs (spin-polarised): from 27 s (30 atoms, 64 k-points) to 1.8 min (60 atoms, 32 k-points) on 16 vCPUs (AMD EPYC), summing to 2.6 h.", "PBEsol+U single point, 2 runs (30 atoms, 24 k-points, spin-polarised): 26 to 31 s each on 4 vCPUs (AMD EPYC).", "PBEsol+U single point (30 atoms, 96 k-points, spin-polarised): 21 s on 16 vCPUs (AMD EPYC).", "PBEsol+U search for the lowest filling of the orbitals (30 atoms, 8 k-points, spin-polarised, light settings): 1.8 min on 4 vCPUs (AMD EPYC).", "PBEsol+U relaxation (30 atoms, 24 k-points, spin-polarised, 6 steps): 19 s on 16 vCPUs (AMD EPYC).", "PBEsol+U single point with band energies, 2 runs (30 atoms, 96 k-points, spin-polarised): 29 s (bands at 26 k-points) and 34 s (bands at 73 k-points) on 16 vCPUs (AMD EPYC).", "PBEsol+U DFPT permittivity and Born charges with their ground state (30 atoms, 36 k-points, further k-points of its own for the field's response, spin-polarised): 2.7 min on 16 vCPUs (AMD EPYC).", "phonopy, phonon spectrum and thermal properties from given force constants (15 atoms): 19 s on 4 vCPUs (Intel Xeon).", "phonopy, phonon density of states from given force constants (15 atoms): 8 s on 4 vCPUs (Intel Xeon).", "phonopy, phonon dispersion from given force constants (15 atoms): 1 s on 4 vCPUs (Intel Xeon).", "Together these used 43 vCPU-hours."]}}